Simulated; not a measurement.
{"formula": "PrOs2", "space_group": "Fd-3m", "property": "orbital make-up of the electronic states", "method": {"name": "r²SCAN, with Löwdin's projections of the states", "program": "our DFT code", "known_error": "In our tests on 61 crystals, our DFT code and VASP agreed within 0.05 eV on a centre and 1 point on a share nine times in ten, but another choice of orbitals often changes a share by 10 to 60% of itself, and typically moves a centre by 0.1 eV, or by 0.3 for an early metal's d and 0.7 for a metal's p."}, "notes": ["Our DFT code projects the states on free atoms' orbitals, made orthogonal by Löwdin's method, and our own script averages over energy, so counts and shares are approximate.", "A shell's centre is the mean energy of the middle 80% of its filled states, over all its element's atoms, and its marks are the means around their 10% and 90% points. Its count includes its share of the bonds, so a formally empty shell has one too.", "Energies are from the Fermi level, and states are counted down to −12 eV, or −17 for Pr 5d. A shell may have gaps between its marks, so its centre is a mean and needn't be a level. Weight in a distant band can pull a mark far out, and the centre too.", "Densities of states are of both spins, and are converged to about 5%, except beside narrow peaks and in dips. Those at the Fermi level are averaged over about 0.1 eV, so beside a steep edge they take in its tail.", "The rest of the states lies in shells that aren't named, such as most elements' outer s, or in no orbital, as between the atoms. Most metals' empty p shells aren't projected on, so their neighbours' counts and shares take in part of that weight.", "The d shell of Pr is wide enough to take in part of the neighbours' states, so its weight in the filled states and at the Fermi level can be too high.", "These states are calculated without spin–orbit coupling, which would split Os 5d.", "The remaining notes are on the crystal's structure and ground state.", "A real form can lie above another if it is made at high pressure or temperature. DFT can also misrank two forms, as r²SCAN puts rutile above anatase, and hcp Co above bcc.", "Pr is calculated as trivalent, with its 4f electrons held in the core, so their moment and levels are left out. Its PAW file is pslibrary's, regenerated with an added f projector that was set by agreement with VASP.", "The ground state's values with spin–orbit coupling are our DFT code's without it, plus the changes that VASP finds in r²SCAN, since our DFT code can't add it with our PAW files that hold 4f electrons in the core."], "caution": "The crystal's structure or ground state is in some doubt; see the notes after the results.", "structure": {"origin_choice": 2, "cell": {"a": 7.698}, "sites": [["Pr", "8a", 0.125, 0.125, 0.125], ["Os", "16d", 0.5, 0.5, 0.5]], "relaxed_in": "r²SCAN", "starting_structure": "a measured one from the Crystallography Open Database"}, "values": {"filled_shells": {"Pr 5d": {"electrons_per_atom": 2.3, "centre_eV": -2.58, "lower_mark_eV": -5.1, "upper_mark_eV": -0.6}, "Os 5d": {"electrons_per_atom": 6.9, "centre_eV": -2.59, "lower_mark_eV": -4.7, "upper_mark_eV": -0.4}}, "states_at_the_fermi_level_per_eV_per_atom": 1.14, "mean_states_per_eV_per_atom_in_ranges_from_the_fermi_level": {"−1.5 to 0 eV": 1.06, "−0.3 to 0 eV": 1.38, "0 to 0.3 eV": 0.75, "0 to 1.5 eV": 0.77}, "shares_at_the_fermi_level_percent": {"Os 5d": 85, "Pr 5d": 10, "the rest": 5}, "states_at_the_fermi_level_per_eV_per_atom_of_its_element": {"Pr 5d": 0.33, "Os 5d": 1.47}}, "ground_state": {"method": "r²SCAN", "program": "our DFT code", "energy_above_hull_meV_per_atom": 41, "magnetic_order_without_4f_moments": "none"}, "notes_on_the_results": {"notes": ["Within 1.5 eV of the Fermi level the density of states, per eV and atom and averaged over about 0.1 eV, is highest (1.58) at −0.30 eV. It stays above half of that from −0.62 to +0.13 eV. Within 1.5 eV of the Fermi level it is lowest (0.43) at +0.90 eV.", "The remaining notes are on the crystal's structure and ground state.", "Another structure of this formula, one from the Materials Project in space group P6_3/mmc, lies 32 meV per atom below the crystal."]}, "run_times": {"this_property": ["Our DFT code, r²SCAN single point with density of states (6 atoms, 8×8×8 k-mesh, 15×15×15 k-mesh for the density of states): 18 s on 4 vCPUs (AMD EPYC)."]}}